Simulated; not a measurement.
{"formula": "La2Ni2Rh", "space_group": "Immm", "property": "electric field gradients and quadrupole couplings", "method": {"name": "r²SCAN", "program": "our DFT code", "known_error": "In our tests on 74 crystals, 83 quadrupole couplings of various elements lay typically 10% from the measured ones, and within 25% four times in five, though small ones can be far off."}, "notes": ["The gradients are for atoms at rest. Vzz is the tensor's principal value of largest size. A coupling is the size of eQVzz/h, for the isotope's tabulated quadrupole moment Q (Stone, IAEA, INDC(NDS)-0833, 2021).", "The gradient at Ni is less sure than the known error says. In our repeats of gradients over 0.3 × 10²¹ V/m² that passed our other checks, our DFT code's and VASP's sizes differed by over a quarter at 17 of 48 sites of Ni and 12 of 44 of Ir, against 4% of all others."], "caution": "Some of these results are doubtful; see the notes after them.", "structure": {"cell": {"a": 4.661, "b": 4.921, "c": 8.523}, "sites": [["La", "4i", 0, 0, 0.3058], ["Ni", "4g", 0, 0.2452, 0], ["Rh", "2b", 0, 0.5, 0.5]], "relaxed_in": "r²SCAN", "starting_structure": "a calculated one from the Alexandria database"}, "values": {"sites": {"La": {"Vzz_1e21_V_per_m2": 8.13, "asymmetry": 0.32, "Vzz_axis": "along b", "isotope": "139La", "quadrupole_coupling_size_MHz": 40.5, "highest_NQR_line_MHz": 8.59}, "Ni": {"Vzz_1e21_V_per_m2": 6.28, "asymmetry": 0.01, "isotope": "61Ni", "quadrupole_coupling_size_MHz": 24.6, "highest_NQR_line_MHz": 12.3}, "Rh": {"Vzz_1e21_V_per_m2": -14.3, "asymmetry": 0.23}}}, "ground_state": {"method": "r²SCAN", "program": "our DFT code", "energy_above_hull_meV_per_atom": 51, "magnetic_order": "none"}, "notes_on_the_results": {"notes": ["At Ni and Rh, a coarser mesh of k-points may change the gradient by up to a quarter, or by 0.04 × 10²¹ V/m² where it is small."]}, "run_times": {"this_property": ["Our DFT code, r²SCAN single point with electric field gradients (5 atoms, 4,000 k-points): 20 s on 16 vCPUs (AMD EPYC).", "Our DFT code, r²SCAN single point with electric field gradients (5 atoms, 2,000 k-points): 38 s on 4 vCPUs (AMD EPYC).", "Together these used 7.9 vCPU-minutes."]}}